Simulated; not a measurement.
{"material": "monolayer α-In₂Se₃ (tetrahedral In down) on Sc(10-10)", "family": "contacts to monolayer semiconductors", "design": {"channel": "tetra-down-In2Se3", "contact": "Sc", "face": "(10-10)"}, "system": "monolayer α-In₂Se₃ (tetrahedral In down) on Sc(10-10)", "channel": "α-In₂Se₃ (tetrahedral In down)", "contact": "Sc", "contact_structure": "hcp", "contact_face": "(10-10)", "method": "One unstrained sheet on a slab of the contact, relaxed in r²SCAN+rVV10 by our DFT code, with 0.1 eV of Gaussian smearing, from a structure that the learned potential PET-MAD had chosen and relaxed. The free sheet's HSE06 band edges, with spin–orbit shifts from r²SCAN in VASP, are placed by the electrostatic potential at the sheet's innermost atoms. The values are the cells' weighted mean.", "check_against_measurements": {"summary": "Against published spectra of 18 monolayers on clean conductors (such as those of Bruix et al.), hole barriers were 0.20 eV off (root mean square, and 0.64 at worst), and the change from one channel to another 0.13 eV off, while three monolayer transistors' electron barriers (Xing et al. and Liu et al.) were 0.16 to 0.63 eV under the calculated ones. The change from one contact to another is much less sure: in those spectra it was 0.23 eV off, no better than predicting no change (0.20), and in devices, mostly of thicker flakes that were calculated as one sheet, it was 0.34 eV off against 0.42, a gain that rests on one laboratory's series, with only 5 of 14 large calculated changes measured at half their size or more. One more measured contact gave no result, as its relaxation didn't settle. A later comparison, with one spectrum each of MoSSe, WSSe, PtTe₂, phosphorene, arsenene and PbI₂ (such as that of Sakano et al.), was worse: their hole barriers were 0.38 eV off (0.73 for phosphorene), and a change of channel 0.41 eV, against 0.73 for predicting none. Beyond those, only the dichalcogenides of Mo and W, PtSe₂, InSe and GaSe were compared. The other properties, the metallic compounds and most of the other contacts weren't.", "properties": {"electron barrier": {"bar": "missed, with an error of 0.23 eV in a change of contact in spectra, against 0.20 for predicting no change, though it met the bar in devices and, over all the spectra, for a change of channel", "least_change_taken_as_resolved": "0.45 eV"}, "hole barrier": {"bar": "missed, with an error of 0.23 eV in a change of contact in spectra, against 0.20 for predicting no change, though it met the bar in devices and, over all the spectra, for a change of channel", "least_change_taken_as_resolved": "0.45 eV"}}, "failed": {"a barrier's change between two contacts, against spectra": "an error in a change of 0.23 eV, against a bar of 0.40 and 0.20 for predicting no change, though it beat that against devices"}}, "limits": "This is an ideal, clean and static contact to an undoped sheet, unlike a metal that is evaporated straight onto one. The free sheet's edges are moved rigidly, which leaves out the contact's screening of the gap and the mixing of their states. Barriers read from transistors can be far lower. Only pure Fe, Co and Ni have spin, and no charge density wave is looked for, though a contact's free top layer can relax into one. The sheet can shift one thin slab's work function by up to about 0.3 eV.", "notes": ["its edges are moved with the potential at its middle, so once carriers enter a band that lies on one side, the barriers can be off by about 0.3 eV"], "caution": "Some of these results are doubtful; see the notes after them.", "definitions": "The electron barrier is the sheet's conduction edge less the Fermi level, and the hole barrier the Fermi level less its valence edge. The spacing is between the two facing planes of atoms. The work of separation parts the two without letting either relax.", "free_sheet": {"structure": "α", "lattice_A": [4.028, 4.028], "ionisation_energy_eV": 5.498, "electron_affinity_eV": 3.96}, "values": {"electron_barrier_eV": 0.398, "hole_barrier_eV": 1.139, "work_function_of_slab_underside_eV": 3.667, "vacuum_level_change_on_adding_sheet_eV": 1.633, "rigid_work_of_separation_J_per_m2": 7.424, "spacing_between_outer_planes_A": 0.509}, "cells": [{"contact_thickness": "6 planes", "contact_strains": [0.0199, -0.019], "area_A2": 154.55, "weight": 0.5, "values": {"electron_barrier_eV": 0.318, "hole_barrier_eV": 1.219, "work_function_of_slab_underside_eV": 3.662, "vacuum_level_change_on_adding_sheet_eV": 1.609, "rigid_work_of_separation_J_per_m2": 7.369, "spacing_between_outer_planes_A": 0.512}, "largest_force_eV_per_A": 0.025, "structure_from_learned_potential": {"cell_A": [[-2.014, 10.465, 0.0], [-14.097, -3.488, 0.0], [0.0, 0.0, 30.223]], "symbols": ["Se", "In", "Se", "In", "Se", "Se", "In", "Se", "In", "Se", "Se", "In", "Se", "In", "Se", "Se", "In", "Se", "In", "Se", "Se", "In", "Se", "In", "Se", "Se", "In", "Se", "In", "Se", "Se", "In", "Se", "In", "Se", "Se", "In", "Se", "In", "Se", "Se", "In", "Se", "In", "Se", "Se", "In", "Se", "In", "Se", "Se", "In", "Se", "In", "Se", "Sc", "Sc", "Sc", "Sc", "Sc", "Sc", "Sc", "Sc", "Sc", "Sc", "Sc", "Sc", "Sc", "Sc", "Sc", "Sc", "Sc", "Sc", "Sc", "Sc", "Sc", "Sc", "Sc", "Sc", "Sc", "Sc", "Sc", "Sc", "Sc", "Sc", "Sc", "Sc", "Sc", "Sc", "Sc", "Sc", "Sc", "Sc", "Sc", "Sc", "Sc", "Sc", "Sc", "Sc", "Sc", "Sc", "Sc", "Sc", "Sc", "Sc", "Sc", "Sc", "Sc", "Sc"], "positions_A": [[-23.281, 2.709, 13.308], [-23.031, 5.318, 17.341], [-23.716, 6.09, 19.771], [-21.741, 4.848, 21.359], [-23.756, 3.579, 22.708], [-25.161, 6.374, 15.126], [-25.737, 11.769, 18.381], [-25.771, 9.627, 20.038], [-23.693, 8.311, 21.688], [-25.661, 7.068, 22.92], [-19.931, 4.802, 14.519], [-19.229, 4.949, 17.745], [-19.593, 6.13, 20.05], [-17.946, 5.031, 21.86], [-19.873, 3.633, 22.919], [-21.619, 7.468, 16.237], [-20.966, 9.709, 17.642], [-21.79, 9.501, 20.084], [-19.722, 8.452, 21.883], [-21.71, 7.065, 22.983], [-22.956, 10.326, 14.717], [-23.319, 13.461, 16.966], [-23.538, 13.015, 19.677], [-21.916, 11.761, 21.676], [-23.693, 10.547, 23.223], [-16.269, 4.408, 14.672], [-15.175, 4.026, 18.089], [-15.429, 6.207, 19.648], [-13.707, 5.08, 21.442], [-15.777, 3.702, 22.454], [-17.689, 7.029, 16.412], [-17.934, 9.493, 17.516], [-17.728, 9.282, 20.117], [-15.646, 8.386, 21.784], [-17.65, 7.251, 23.201], [-19.119, 9.906, 14.471], [-20.442, 12.303, 16.375], [-19.538, 13.425, 18.65], [-17.528, 11.696, 21.427], [-19.676, 10.922, 22.867], [-11.386, 3.091, 15.324], [-13.617, 6.688, 17.615], [-11.742, 6.047, 19.524], [-9.723, 4.526, 22.085], [-12.007, 3.588, 22.893], [-13.262, 6.399, 13.431], [-13.693, 11.17, 17.806], [-13.675, 9.454, 19.912], [-11.604, 8.312, 21.347], [-13.554, 7.231, 22.93], [-15.398, 9.537, 14.71], [-16.562, 11.802, 16.597], [-15.826, 12.588, 19.43], [-13.59, 11.684, 21.644], [-15.663, 10.732, 23.027], [0.201, -0.002, 14.3], [-2.605, 5.435, 13.752], [-3.439, 0.376, 14.485], [-6.176, 5.815, 13.931], [-6.909, 0.781, 13.934], [-9.133, 4.497, 15.424], [-10.079, 1.359, 13.64], [-13.716, 4.386, 15.49], [-13.257, 1.609, 13.679], [-14.704, 4.191, 12.494], [-1.13, 2.632, 12.692], [-3.95, 8.209, 12.688], [-4.887, 3.099, 12.68], [-7.476, 8.594, 12.562], [-8.24, 3.533, 12.459], [-8.589, -1.726, 12.844], [-11.476, 4.08, 12.806], [-11.783, -1.255, 12.695], [-14.433, 6.783, 10.846], [-15.104, 1.744, 10.846], [-1.678, 0.194, 10.846], [-4.364, 5.62, 10.846], [-5.035, 0.581, 10.846], [-7.72, 6.008, 10.846], [-8.391, 0.969, 10.846], [-11.076, 6.395, 10.846], [-11.748, 1.356, 10.846], [-13.09, 4.07, 9.768], [-13.762, -0.969, 9.768], [-2.35, 7.945, 9.768], [-3.021, 2.907, 9.768], [-5.706, 8.333, 9.768], [-6.377, 3.294, 9.768], [-9.063, 8.72, 9.768], [-9.734, 3.682, 9.768], [-10.405, -1.356, 9.768], [-12.755, 6.589, 8.082], [-13.426, 1.55, 8.082], [-16.111, 6.976, 8.082], [-2.685, 5.426, 8.082], [-3.356, 0.388, 8.082], [-6.042, 5.814, 8.082], [-6.713, 0.775, 8.082], [-9.398, 6.201, 8.082], [-10.07, 1.163, 8.082], [-11.412, 3.876, 7.0], [-12.084, -1.163, 7.0], [-14.769, 4.263, 7.0], [-1.343, 2.713, 7.0], [-4.028, 8.139, 7.0], [-4.699, 3.101, 7.0], [-7.384, 8.527, 7.0], [-8.056, 3.488, 7.0], [-8.727, -1.55, 7.0]]}, "structure_after_dft": {"cell_A": [[-2.014, 10.465, 0.0], [-14.097, -3.488, 0.0], [0.0, 0.0, 30.223]], "symbols": ["Se", "In", "Se", "In", "Se", "Se", "In", "Se", "In", "Se", "Se", "In", "Se", "In", "Se", "Se", "In", "Se", "In", "Se", "Se", "In", "Se", "In", "Se", "Se", "In", "Se", "In", "Se", "Se", "In", "Se", "In", "Se", "Se", "In", "Se", "In", "Se", "Se", "In", "Se", "In", "Se", "Se", "In", "Se", "In", "Se", "Se", "In", "Se", "In", "Se", "Sc", "Sc", "Sc", "Sc", "Sc", "Sc", "Sc", "Sc", "Sc", "Sc", "Sc", "Sc", "Sc", "Sc", "Sc", "Sc", "Sc", "Sc", "Sc", "Sc", "Sc", "Sc", "Sc", "Sc", "Sc", "Sc", "Sc", "Sc", "Sc", "Sc", "Sc", "Sc", "Sc", "Sc", "Sc", "Sc", "Sc", "Sc", "Sc", "Sc", "Sc", "Sc", "Sc", "Sc", "Sc", "Sc", "Sc", "Sc", "Sc", "Sc", "Sc", "Sc", "Sc", "Sc"], "positions_A": [[-23.143, 2.692, 13.365], [-23.158, 5.351, 17.203], [-24.551, 6.05, 19.402], [-22.76, 4.781, 21.25], [-24.933, 3.586, 22.329], [-25.086, 6.338, 15.182], [-26.277, 12.106, 18.038], [-26.535, 9.802, 19.564], [-24.707, 8.242, 21.214], [-26.853, 6.978, 22.254], [-19.911, 4.814, 14.669], [-19.011, 5.093, 17.916], [-20.456, 6.082, 20.038], [-19.026, 4.875, 21.975], [-20.985, 3.478, 22.929], [-21.586, 7.454, 16.355], [-20.819, 9.668, 17.862], [-22.593, 9.483, 19.85], [-20.913, 8.229, 21.795], [-22.976, 6.954, 22.831], [-22.818, 10.359, 14.783], [-23.428, 13.442, 17.011], [-24.235, 13.071, 19.604], [-22.838, 11.636, 21.573], [-24.809, 10.408, 22.856], [-16.347, 4.474, 14.742], [-15.893, 3.468, 18.25], [-16.259, 5.798, 19.412], [-14.856, 4.766, 21.551], [-16.872, 3.633, 22.803], [-17.667, 7.332, 16.525], [-16.986, 9.591, 17.913], [-18.448, 9.239, 20.058], [-16.952, 8.336, 22.106], [-18.895, 7.126, 23.346], [-19.109, 9.951, 14.568], [-20.381, 12.309, 16.64], [-20.165, 12.896, 19.417], [-18.748, 11.672, 21.476], [-20.752, 10.646, 22.912], [-11.447, 3.02, 15.357], [-14.468, 6.721, 17.468], [-12.51, 5.847, 19.158], [-10.751, 4.548, 21.683], [-12.817, 3.855, 23.152], [-13.215, 6.421, 13.525], [-14.529, 12.119, 18.195], [-14.346, 9.24, 18.605], [-12.656, 8.21, 20.638], [-14.605, 7.274, 22.4], [-15.275, 9.618, 14.754], [-16.935, 11.924, 16.352], [-16.39, 12.668, 20.214], [-14.923, 11.848, 22.315], [-16.95, 10.642, 23.376], [0.334, 0.046, 14.571], [-2.576, 5.457, 13.825], [-3.424, 0.42, 14.589], [-6.205, 5.845, 13.989], [-6.893, 0.818, 14.053], [-9.123, 4.355, 15.357], [-10.097, 1.315, 13.724], [-13.848, 4.22, 15.656], [-13.322, 1.626, 13.666], [-14.701, 4.261, 12.582], [-1.103, 2.607, 12.755], [-4.011, 8.199, 12.722], [-4.844, 3.134, 12.711], [-7.426, 8.636, 12.64], [-8.242, 3.495, 12.516], [-8.548, -1.744, 12.871], [-11.503, 4.041, 12.861], [-11.757, -1.3, 12.675], [-14.433, 6.783, 10.862], [-15.104, 1.744, 10.862], [-1.678, 0.194, 10.862], [-4.364, 5.62, 10.862], [-5.035, 0.581, 10.862], [-7.72, 6.008, 10.862], [-8.391, 0.969, 10.862], [-11.076, 6.395, 10.862], [-11.748, 1.356, 10.862], [-13.09, 4.07, 9.786], [-13.762, -0.969, 9.786], [-2.35, 7.945, 9.786], [-3.021, 2.907, 9.786], [-5.706, 8.333, 9.786], [-6.377, 3.294, 9.786], [-9.063, 8.72, 9.786], [-9.734, 3.682, 9.786], [-10.405, -1.356, 9.786], [-12.755, 6.589, 8.09], [-13.426, 1.55, 8.09], [-16.111, 6.976, 8.09], [-2.685, 5.426, 8.09], [-3.356, 0.388, 8.09], [-6.042, 5.814, 8.09], [-6.713, 0.775, 8.09], [-9.398, 6.201, 8.09], [-10.07, 1.163, 8.09], [-11.412, 3.876, 7.046], [-12.084, -1.163, 7.046], [-14.769, 4.263, 7.046], [-1.343, 2.713, 7.046], [-4.028, 8.139, 7.046], [-4.699, 3.101, 7.046], [-7.384, 8.527, 7.046], [-8.056, 3.488, 7.046], [-8.727, -1.55, 7.046]]}}, {"contact_thickness": "8 planes", "contact_strains": [0.0199, -0.019], "area_A2": 154.55, "weight": 0.5, "values": {"electron_barrier_eV": 0.478, "hole_barrier_eV": 1.059, "work_function_of_slab_underside_eV": 3.672, "vacuum_level_change_on_adding_sheet_eV": 1.657, "rigid_work_of_separation_J_per_m2": 7.48, "spacing_between_outer_planes_A": 0.506}, "largest_force_eV_per_A": 0.039, "structure_from_learned_potential": {"cell_A": [[-2.014, 10.465, 0.0], [-14.097, -3.488, 0.0], [0.0, 0.0, 32.977]], "symbols": ["Se", "In", "Se", "In", "Se", "Se", "In", "Se", "In", "Se", "Se", "In", "Se", "In", "Se", "Se", "In", "Se", "In", "Se", "Se", "In", "Se", "In", "Se", "Se", "In", "Se", "In", "Se", "Se", "In", "Se", "In", "Se", "Se", "In", "Se", "In", "Se", "Se", "In", "Se", "In", "Se", "Se", "In", "Se", "In", "Se", "Se", "In", "Se", "In", "Se", "Sc", "Sc", "Sc", "Sc", "Sc", "Sc", "Sc", "Sc", "Sc", "Sc", "Sc", "Sc", "Sc", "Sc", "Sc", "Sc", "Sc", "Sc", "Sc", "Sc", "Sc", "Sc", "Sc", "Sc", "Sc", "Sc", "Sc", "Sc", "Sc", "Sc", "Sc", "Sc", "Sc", "Sc", "Sc", "Sc", "Sc", "Sc", "Sc", "Sc", "Sc", "Sc", "Sc", "Sc", "Sc", "Sc", "Sc", "Sc", "Sc", "Sc", "Sc", "Sc", "Sc", "Sc", "Sc", "Sc", "Sc", "Sc", "Sc", "Sc", "Sc", "Sc", "Sc", "Sc", "Sc", "Sc", "Sc", "Sc", "Sc", "Sc", "Sc", "Sc"], "positions_A": [[-23.206, 2.754, 16.211], [-23.307, 5.042, 20.135], [-23.83, 6.05, 22.582], [-21.828, 4.886, 24.2], [-23.829, 3.622, 25.56], [-25.17, 6.362, 17.941], [-25.85, 11.712, 21.209], [-25.924, 9.57, 22.869], [-23.795, 8.282, 24.452], [-25.734, 7.092, 25.814], [-19.883, 4.742, 17.369], [-19.416, 5.04, 20.506], [-19.708, 6.162, 22.853], [-17.983, 4.999, 24.576], [-19.931, 3.646, 25.696], [-21.588, 7.256, 19.069], [-21.114, 9.578, 20.391], [-21.921, 9.492, 22.846], [-19.812, 8.466, 24.64], [-21.788, 7.104, 25.787], [-23.016, 10.227, 17.64], [-23.245, 13.249, 19.886], [-23.687, 13.008, 22.528], [-22.006, 11.766, 24.46], [-23.786, 10.536, 25.977], [-16.314, 4.46, 17.504], [-15.463, 4.035, 21.025], [-15.503, 6.222, 22.564], [-13.778, 5.115, 24.395], [-15.84, 3.643, 25.236], [-17.732, 7.063, 19.261], [-17.941, 9.518, 20.296], [-17.835, 9.251, 22.857], [-15.698, 8.463, 24.658], [-17.732, 7.242, 25.928], [-19.155, 9.895, 17.308], [-20.192, 12.213, 19.424], [-19.69, 13.295, 21.858], [-17.733, 11.759, 23.894], [-19.73, 10.958, 25.548], [-11.463, 3.155, 18.191], [-13.668, 6.587, 20.536], [-11.794, 6.021, 22.448], [-9.819, 4.579, 24.902], [-12.048, 3.608, 25.794], [-13.282, 6.442, 16.299], [-13.332, 11.369, 20.781], [-13.784, 9.443, 22.781], [-11.714, 8.357, 24.218], [-13.634, 7.274, 25.849], [-15.464, 9.555, 17.615], [-16.794, 11.939, 19.386], [-15.833, 12.546, 22.044], [-13.696, 11.662, 24.586], [-15.917, 10.853, 25.74], [0.076, 0.034, 17.13], [-2.553, 5.447, 16.679], [-3.444, 0.356, 17.275], [-6.188, 5.75, 16.874], [-6.892, 0.722, 16.785], [-9.174, 4.533, 18.278], [-10.101, 1.406, 16.552], [-13.835, 4.35, 18.422], [-13.29, 1.608, 16.532], [-14.742, 4.204, 15.356], [-1.16, 2.654, 15.54], [-3.977, 8.183, 15.504], [-4.893, 3.091, 15.524], [-7.468, 8.557, 15.451], [-8.221, 3.525, 15.328], [-8.588, -1.722, 15.659], [-11.474, 4.083, 15.658], [-11.827, -1.243, 15.589], [-14.433, 6.783, 13.716], [-15.104, 1.744, 13.716], [-1.678, 0.194, 13.716], [-4.364, 5.62, 13.716], [-5.035, 0.581, 13.716], [-7.72, 6.008, 13.716], [-8.391, 0.969, 13.716], [-11.076, 6.395, 13.716], [-11.748, 1.356, 13.716], [-13.09, 4.07, 12.674], [-13.762, -0.969, 12.674], [-2.35, 7.945, 12.674], [-3.021, 2.907, 12.674], [-5.706, 8.333, 12.674], [-6.377, 3.294, 12.674], [-9.063, 8.72, 12.674], [-9.734, 3.682, 12.674], [-10.405, -1.356, 12.674], [-12.755, 6.589, 10.795], [-13.426, 1.55, 10.795], [-16.111, 6.976, 10.795], [-2.685, 5.426, 10.795], [-3.356, 0.388, 10.795], [-6.042, 5.814, 10.795], [-6.713, 0.775, 10.795], [-9.398, 6.201, 10.795], [-10.07, 1.163, 10.795], [-11.412, 3.876, 9.767], [-12.084, -1.163, 9.767], [-14.769, 4.263, 9.767], [-1.343, 2.713, 9.767], [-4.028, 8.139, 9.767], [-4.699, 3.101, 9.767], [-7.384, 8.527, 9.767], [-8.056, 3.488, 9.767], [-8.727, -1.55, 9.767], [-11.076, 6.395, 8.049], [-11.748, 1.356, 8.049], [-14.433, 6.783, 8.049], [-15.104, 1.744, 8.049], [-1.678, 0.194, 8.049], [-4.364, 5.62, 8.049], [-5.035, 0.581, 8.049], [-7.72, 6.008, 8.049], [-8.391, 0.969, 8.049], [-9.734, 3.682, 7.0], [-10.405, -1.356, 7.0], [-13.09, 4.07, 7.0], [-13.762, -0.969, 7.0], [-2.35, 7.945, 7.0], [-3.021, 2.907, 7.0], [-5.706, 8.333, 7.0], [-6.377, 3.294, 7.0], [-9.063, 8.72, 7.0]]}, "structure_after_dft": {"cell_A": [[-2.014, 10.465, 0.0], [-14.097, -3.488, 0.0], [0.0, 0.0, 32.977]], "symbols": ["Se", "In", "Se", "In", "Se", "Se", "In", "Se", "In", "Se", "Se", "In", "Se", "In", "Se", "Se", "In", "Se", "In", "Se", "Se", "In", "Se", "In", "Se", "Se", "In", "Se", "In", "Se", "Se", "In", "Se", "In", "Se", "Se", "In", "Se", "In", "Se", "Se", "In", "Se", "In", "Se", "Se", "In", "Se", "In", "Se", "Se", "In", "Se", "In", "Se", "Sc", "Sc", "Sc", "Sc", "Sc", "Sc", "Sc", "Sc", "Sc", "Sc", "Sc", "Sc", "Sc", "Sc", "Sc", "Sc", "Sc", "Sc", "Sc", "Sc", "Sc", "Sc", "Sc", "Sc", "Sc", "Sc", "Sc", "Sc", "Sc", "Sc", "Sc", "Sc", "Sc", "Sc", "Sc", "Sc", "Sc", "Sc", "Sc", "Sc", "Sc", "Sc", "Sc", "Sc", "Sc", "Sc", "Sc", "Sc", "Sc", "Sc", "Sc", "Sc", "Sc", "Sc", "Sc", "Sc", "Sc", "Sc", "Sc", "Sc", "Sc", "Sc", "Sc", "Sc", "Sc", "Sc", "Sc", "Sc", "Sc", "Sc", "Sc", "Sc"], "positions_A": [[-23.194, 2.66, 16.165], [-22.246, 5.42, 20.552], [-24.426, 5.878, 22.07], [-21.91, 4.066, 24.184], [-24.169, 2.988, 25.29], [-25.075, 6.327, 17.896], [-25.831, 11.527, 21.089], [-26.076, 9.436, 22.776], [-24.198, 7.699, 24.113], [-26.295, 6.318, 25.139], [-19.973, 4.849, 17.551], [-18.33, 4.919, 20.675], [-20.262, 5.682, 22.438], [-18.035, 3.917, 24.912], [-20.232, 2.865, 25.903], [-21.623, 7.684, 19.227], [-20.576, 10.078, 20.835], [-22.15, 9.159, 22.858], [-20.302, 7.656, 24.346], [-22.306, 6.311, 25.508], [-22.821, 10.379, 17.571], [-23.444, 13.261, 19.779], [-23.7, 12.573, 22.418], [-22.172, 10.898, 24.866], [-24.133, 9.657, 26.1], [-16.33, 4.491, 17.564], [-15.644, 2.93, 21.59], [-16.099, 5.492, 22.18], [-13.986, 3.975, 24.968], [-16.004, 2.845, 26.202], [-17.632, 7.332, 19.318], [-16.828, 9.733, 20.571], [-18.416, 9.125, 22.631], [-16.157, 7.624, 24.029], [-18.085, 6.438, 25.489], [-19.118, 9.964, 17.41], [-20.331, 12.692, 19.24], [-19.831, 12.591, 22.96], [-18.311, 11.036, 24.674], [-20.12, 9.752, 26.081], [-11.499, 2.993, 18.224], [-14.401, 6.649, 20.353], [-12.062, 5.837, 21.61], [-10.023, 3.898, 24.985], [-12.016, 2.923, 26.411], [-13.224, 6.411, 16.341], [-12.576, 10.73, 20.73], [-14.638, 8.835, 21.892], [-11.899, 7.513, 23.659], [-13.957, 6.544, 25.195], [-15.269, 9.613, 17.595], [-17.233, 12.151, 19.132], [-15.448, 12.851, 22.94], [-14.302, 11.283, 24.804], [-16.201, 9.756, 25.688], [0.359, 0.055, 17.414], [-2.629, 5.461, 16.566], [-3.485, 0.455, 17.521], [-6.258, 5.868, 16.796], [-6.927, 0.839, 16.898], [-9.141, 4.286, 18.18], [-10.124, 1.302, 16.531], [-13.767, 4.365, 18.403], [-13.358, 1.638, 16.57], [-14.728, 4.255, 15.385], [-1.131, 2.616, 15.595], [-4.048, 8.204, 15.576], [-4.854, 3.137, 15.552], [-7.412, 8.653, 15.462], [-8.256, 3.482, 15.338], [-8.6, -1.757, 15.608], [-11.535, 4.015, 15.683], [-11.798, -1.269, 15.48], [-14.433, 6.783, 13.682], [-15.104, 1.744, 13.682], [-1.678, 0.194, 13.682], [-4.364, 5.62, 13.682], [-5.035, 0.581, 13.682], [-7.72, 6.008, 13.682], [-8.391, 0.969, 13.682], [-11.076, 6.395, 13.682], [-11.748, 1.356, 13.682], [-13.09, 4.07, 12.664], [-13.762, -0.969, 12.664], [-2.35, 7.945, 12.664], [-3.021, 2.907, 12.664], [-5.706, 8.333, 12.664], [-6.377, 3.294, 12.664], [-9.063, 8.72, 12.664], [-9.734, 3.682, 12.664], [-10.405, -1.356, 12.664], [-12.755, 6.589, 10.769], [-13.426, 1.55, 10.769], [-16.111, 6.976, 10.769], [-2.685, 5.426, 10.769], [-3.356, 0.388, 10.769], [-6.042, 5.814, 10.769], [-6.713, 0.775, 10.769], [-9.398, 6.201, 10.769], [-10.07, 1.163, 10.769], [-11.412, 3.876, 9.742], [-12.084, -1.163, 9.742], [-14.769, 4.263, 9.742], [-1.343, 2.713, 9.742], [-4.028, 8.139, 9.742], [-4.699, 3.101, 9.742], [-7.384, 8.527, 9.742], [-8.056, 3.488, 9.742], [-8.727, -1.55, 9.742], [-11.076, 6.395, 8.018], [-11.748, 1.356, 8.018], [-14.433, 6.783, 8.018], [-15.104, 1.744, 8.018], [-1.678, 0.194, 8.018], [-4.364, 5.62, 8.018], [-5.035, 0.581, 8.018], [-7.72, 6.008, 8.018], [-8.391, 0.969, 8.018], [-9.734, 3.682, 7.006], [-10.405, -1.356, 7.006], [-13.09, 4.07, 7.006], [-13.762, -0.969, 7.006], [-2.35, 7.945, 7.006], [-3.021, 2.907, 7.006], [-5.706, 8.333, 7.006], [-6.377, 3.294, 7.006], [-9.063, 8.72, 7.006]]}}], "notes_on_the_results": {"notes": ["in the first cell, the contact's top atoms have rearranged, by up to 2.54 Å over the learned potential's relaxation and DFT's, while the slab's underside was held flat, so the barriers and the step in the vacuum level include any change that this makes in the contact", "in the first cell, the atoms of the sheet's lowest plane lie from −1.02 to 2.14 Å over the contact's top plane, and the barriers are means over places that differ by up to 0.36 eV", "in the second cell, the contact's top atoms have rearranged, by up to 2.36 Å over the learned potential's relaxation and DFT's, while the slab's underside was held flat, so the barriers and the step in the vacuum level include any change that this makes in the contact", "in the second cell, the atoms of the sheet's lowest plane lie from −1.04 to 2.11 Å over the contact's top plane, and the barriers are means over places that differ by up to 0.44 eV", "the sheet is polar, so its ionisation energy and affinity are those of the side that faces the contact; on the free sheet's far side the vacuum level differs from that side's by +1.36 eV, in r²SCAN", "a bond in the sheet has changed by over 10%, so the barriers only say where the free sheet's edges would lie"]}, "run_times": ["starting structure from the learned potential PET-MAD, 2 runs (109 to 127 atoms): 122 to 125 s each on 16 vCPUs (AMD EPYC).", "r²SCAN+rVV10 relaxation in our DFT code, 5 runs (109 to 127 atoms): 1,081 to 5,425 s each on 60 vCPUs (AMD EPYC, Intel Xeon).", "r²SCAN+rVV10 single point in our DFT code, 2 runs (109 to 127 atoms): 204 to 246 s each on 60 vCPUs (AMD EPYC, Intel Xeon).", "r²SCAN+rVV10 single points on the whole and its two parts in our DFT code, 2 runs (109 to 127 atoms): 242 to 528 s each on 60 vCPUs (AMD EPYC, Intel Xeon)."]}